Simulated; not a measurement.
{"formula": "TlHgAlF6", "space_group": "Imma", "property": "spin–orbit splittings at the band edges", "method": {"name": "r²SCAN with spin–orbit coupling", "program": "dft", "known_error": "In our tests on 11 semiconductors with no atom heavier than tellurium, r²SCAN's split-off energies were typically 5% under the measured ones (in Carrier and Wei, arXiv:cond-mat/0403409), while its gaps are usually too narrow, and its spin splittings have had only one test against measurement (Sakano et al., arXiv:1205.3005)."}, "notes": ["The bands, and so the gap, were made self-consistent with spin–orbit coupling, with no atom moved.", "The crystal has an inversion, which with time reversal keeps every level twofold, so no band's spins are split.", "Coordinates of k are in the reciprocal axes of the conventional cell.", "The remaining notes are on the crystal's structure and ground state.", "Without spin–orbit coupling, the gap in r²SCAN of a halide of Tl or Pb is typically about 10% too narrow."], "structure": {"cell": {"a": 7.166, "b": 7.511, "c": 9.994}, "sites": [["Tl", "4e", 0, 0.25, 0.5924], ["Hg", "4a", 0, 0, 0], ["Al", "4c", 0.25, 0.25, 0.25], ["F", "4e", 0, 0.25, 0.2149], ["F", "4e", 0, 0.25, 0.8866], ["F", "16j", 0.2225, 0.0818, 0.376]], "relaxed_in": "r²SCAN", "starting_structure": "a calculated one from the Alexandria database"}, "values": {"r²SCAN_gap_without_the_coupling_eV": 3.36, "r²SCAN_gap_with_the_coupling_eV": 3.32, "valence_top_at": "near k = (0, 0.46, 0)", "conduction_bottom_at": "zone-boundary point k = (0.5, 0, 0.5)", "valence_spin_splitting_meV": 0, "valence_spin_splitting_coefficient_α_eV_Å": 0, "conduction_spin_splitting_meV": 0, "conduction_spin_splitting_coefficient_α_eV_Å": 0}, "ground_state": {"method": "r²SCAN", "program": "dft", "energy_above_hull_meV_per_atom": 4, "magnetic_order": "none"}, "notes_on_the_results": {"notes": ["Without the coupling, neither edge is a threefold level that lies clear of the other bands, so no split-off energy is given."]}, "run_times": {"this_property": ["r²SCAN+SOC single point with band energies (18 atoms, 45 k-points, with a search for the band edges over many further k-points): 10 s on 16 vCPUs (AMD EPYC)."]}}